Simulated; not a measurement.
{"formula": "Ba4Ag3Ge20", "space_group": "Pm-3n", "property": "relaxed structure and ground state", "method": {"name": "rev-vdW-DF2", "program": "VASP 6.6.1", "in_general": "The crystal is relaxed with density functional theory in VASP, a plane-wave PAW code, using rev-vdW-DF2, a nonlocal van der Waals functional, with spin. DFT starts from a learned potential's guess (PET-MAD or PET-OMat) where that lies near the starting structure, and from the starting structure too where the guess goes far. A few collinear magnetic orders are tried wherever a moment survives, and the relaxation keeps the starting symmetry unless such an order lowers it. All this is at 0 K, for perfectly ordered crystals, without zero-point energy, spin–orbit coupling or a Hubbard U. VASP gives the energies, forces and stresses, and our own optimiser moves the atoms and the cell, with the stress corrected for the finite cutoff."}, "structure": {"cell": {"a": 10.91}, "sites": [["Ba", "2a", 0, 0, 0], ["Ba", "6c", 0.25, 0, 0.5], ["Ag", "6d", 0.25, 0.5, 0], ["Ge", "16i", 0.183, 0.183, 0.183], ["Ge", "24k", 0, 0.1153, 0.3081]], "relaxed_in": "rev-vdW-DF2", "starting_structure": "a calculated one from the Materials Project", "before_relaxation": {"space_group": "Pm-3n", "cell": {"a": 11.02}, "sites": [["Ba", "2a", 0, 0, 0], ["Ba", "6c", 0.25, 0, 0.5], ["Ag", "6d", 0.25, 0.5, 0], ["Ge", "16i", 0.1829, 0.1829, 0.1829], ["Ge", "24k", 0, 0.1152, 0.3073]]}}, "values": {"volume_Å3_per_atom": 24.05, "density_g_per_cm3": 5.95, "formation_energy_eV_per_atom": -0.294, "band_gap_eV": 0.0, "magnetic_order": "none"}, "notes_on_the_results": {"notes": ["Relaxed Ba₄Ag₃Ge₂₀: space group Pm-3n, 54 atoms in the primitive cell, 24.05 Å³ per atom, 5.95 g/cm³", "Neighbours: Ba1 has 20 Ge (8 at 3.46 and 12 at 3.59 Å). Ba2 has 20 Ge (8 at 3.66, 8 at 4.06 and 4 at 4.24 Å) and 4 Ag at 3.86 Å. Ag has 4 Ge at 2.56 Å and 4 Ba at 3.86 Å. Ge1 has 4 Ge at 2.53 Å, 4 Ba (1 at 3.46 and 3 at 4.06 Å) and 3 Ag at 4.06 Å [9 more Ge at 3.99 to 4.10 Å]. Ge2 has 3 Ge (1 at 2.52 and 2 at 2.53 Å), 1 Ag at 2.56 Å and 4 Ba (1 at 3.59, 2 at 3.66 and 1 at 4.24 Å) [11 more Ge at 4.05 to 4.19 Å].", "Formation energy: −0.294 eV per atom, from bcc Ba (space group Im-3m), fcc Ag (space group Fm-3m) and Ge (space group Fd-3m).", "Magnetism: no moments survive from a start with parallel spins.", "Band gap (rev-vdW-DF2): none, so it is a metal. The density of states at the Fermi level, averaged over about 0.1 eV, is 0.30 per eV per atom."]}, "run_times": {"this_calculation": ["The learned potential PET-MAD, first guess at the structure, which DFT may not use (54 atoms): 9 s on 4 vCPUs (AMD EPYC).", "VASP, rev-vdW-DF2 single point, 2 runs (54 atoms): 9.6 min (4 k-points, spin-polarised, light settings) and 23 min (54 k-points) on 32 vCPUs (AMD EPYC).", "The learned potential PET-OMat, finite-difference Hessian to precondition DFT's relaxation (54 atoms): 11 s on 4 vCPUs (AMD EPYC).", "VASP, rev-vdW-DF2 relaxation (54 atoms, 3×3×3 k-mesh, 5 steps): 43 min on 32 vCPUs (AMD EPYC).", "VASP, rev-vdW-DF2 single point with band energies (54 atoms, 54 k-points, bands at 26 k-points): 71 min on 32 vCPUs (AMD EPYC).", "Together these used 78 vCPU-hours."]}}